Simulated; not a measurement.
{"formula": "FeTiO3", "space_group": "R-3", "property": "how the gap and the moments change with volume and pressure", "method": {"name": "a calculation under pressure, starting from the crystal as relaxed in PBE+D3", "program": "our DFT code", "run_in": "PBE+D3", "as_run": ["Our DFT code calculated the response to pressure, in PBE+D3."], "in_general": "The crystal is held at 2% less and more volume, or 1% if its gap is narrow, with its shape and atoms relaxed, in the ground state's own method and magnetic order. The gap is that method's own, and not a hybrid's. No slope counts where the two sides differ widely, as when another band edge or spin state takes over. Our DFT code or VASP gives each cell's forces, stress, moments and levels. Our DFT code relaxes the atoms, and our own scripts do so for VASP, whose stress they correct for its cutoff. They also choose the cells and take differences.", "caveats": ["The ground state's runs didn't search the filling of the open d or f shell, so a state of lower energy, perhaps with a gap, may have been missed."]}, "structure": {"cell": {"a": 5.054, "c": 13.954}, "sites": [["Fe", "6c", 0, 0, 0.1486], ["Ti", "6c", 0, 0, 0.3521], ["O", "18f", 0.0161, 0.3636, 0.9201]], "relaxed_in": "PBE+D3", "starting_structure": "a measured one from the Crystallography Open Database"}, "values": {"gap's_slope_with_the_logarithm_of_the_volume_in_eV": null, "gap's_slope_with_pressure_in_meV_per_GPa": null, "least_direct_gap's_slope_with_the_logarithm_of_the_volume_in_eV": null, "growth_of_the_moments_for_1%_more_volume_in_%": 0.01, "bulk_modulus_under_hydrostatic_pressure_in_GPa": 191}, "notes_on_the_results": {"notes": ["Our DFT code calculated the response to pressure, in PBE+D3.", "Under pressure: with 2% less and more volume (steps of 0.02 in ln V), and the shape and atoms relaxed, in the same magnetic order, the pressure changes by +3.99 and −3.63 GPa, which is a bulk modulus of 191 GPa. Each 1% of volume changes a by 0.27% and c by 0.45%.", "The integral of the spin density's size, which is 0.81 μB per atom, changes by −0.02% when squeezed and by 0.00% when stretched, so d ln m/d ln V is 0.01. The net moment doesn't change."]}, "run_times": {"this_calculation": ["Our DFT code, PBE+D3 relaxation in a fixed cell, 5 runs (10 atoms, 10×10×10 k-mesh, spin-polarised): from 26 s (3 steps) to 78 s (4 steps) on 16 vCPUs, summing to 4.5 min."]}}